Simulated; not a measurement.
{"formula": "LiCeCuP2", "space_group": "P3m1", "property": "orbital make-up of the electronic states", "method": {"name": "r²SCAN, with Löwdin's projections of the states", "program": "our DFT code", "known_error": "In our tests on 61 crystals, our DFT code and VASP agreed within 0.05 eV on a centre and 1 point on a share nine times in ten, but another choice of orbitals often changes a share by 10 to 60% of itself, and typically moves a centre by 0.1 eV, or by 0.3 for an early metal's d and 0.7 for a metal's p."}, "notes": ["Our DFT code projects the states on free atoms' orbitals, made orthogonal by Löwdin's method, and our own script averages over energy, so counts and shares are approximate.", "A shell's centre is the mean energy of the middle 80% of its filled states, over all its element's atoms, and its marks are the means around their 10% and 90% points. Its count includes its share of the bonds, so a formally empty shell has one too.", "Energies are from the valence-band top, and states are counted down to −12 eV, or −17 for Ce 5d and P 3p. A shell may have gaps between its marks, so its centre is a mean and needn't be a level. Weight in a distant band can pull a mark far out, and the centre too.", "The shares of the highest filled and the lowest empty state are means over any states that are degenerate with them. Those within 0.3 eV can differ, since a flatter band nearby can outweigh that state.", "The rest of the states lies in shells that aren't named, such as most elements' outer s, or in no orbital, as between the atoms. Most metals' empty p shells aren't projected on, so their neighbours' counts and shares take in part of that weight.", "The d shell of Ce is wide enough to take in part of the neighbours' states, so its weight in the filled states can be too high.", "These states are calculated without spin–orbit coupling, which would split Ce 4f.", "The remaining notes are on the crystal's structure and ground state.", "r²SCAN leaves the 4f electron of trivalent Ce at the Fermi level, which can make an insulator a metal. A partly filled 4f shell has several states in r²SCAN, and a calculation can end in one that is up to 0.1 eV per atom above the lowest."], "caution": "The crystal's structure or ground state is in some doubt; see the notes after the results.", "values": {"filled_shells": {"Ce 5d": {"electrons_per_atom": 2.4, "centre_eV": null, "lower_mark_eV": null, "upper_mark_eV": -0.7}, "Ce 4f": {"electrons_per_atom": 1.0, "centre_eV": -0.69, "lower_mark_eV": -2.4, "upper_mark_eV": -0.2}, "Cu 3d": {"electrons_per_atom": 9.7, "centre_eV": -2.44, "lower_mark_eV": -3.4, "upper_mark_eV": -1.0}, "P 3p": {"electrons_per_atom": 4.0, "centre_eV": -2.15, "lower_mark_eV": -4.0, "upper_mark_eV": -0.5}}, "shares_within_0.3_eV_of_the_valence_band_top_percent": {"P 3p": 38, "Ce 4f": 35, "Cu 3d": 18, "Ce 5d": 6, "the rest": 3}, "shares_within_0.3_eV_of_the_conduction_band_bottom_percent": {"Ce 4f": 96, "Ce 5d": 2, "P 3p": 1, "the rest": 1}, "shares_of_the_highest_filled_state_percent": {"Ce 4f": 56, "P 3p": 27, "Cu 3d": 15, "Ce 5d": 1, "the rest": 1}, "shares_of_the_lowest_empty_state_percent": {"Ce 4f": 96, "Cu 3d": 1, "the rest": 2}}, "structure": {"cell": {"a": 4.027, "c": 6.456}, "sites": [["Li", "1a", 0, 0, 0], ["Ce", "1b", "1/3", "2/3", 0.382], ["Cu", "1c", "2/3", "1/3", 0.7494], ["P", "1a", 0, 0, 0.6312], ["P", "1c", "2/3", "1/3", 0.1252]], "relaxed_in": "r²SCAN", "starting_structure": "a calculated one, made by putting other elements into a structure from the Materials Project or the Crystallography Open Database and relaxing it with the learned potential PET-OMat"}, "ground_state": {"method": "r²SCAN", "program": "our DFT code", "energy_above_hull_meV_per_atom": 33, "magnetic_order": "none"}, "notes_on_the_results": {"notes": ["Part of Ce 5d lies far down, among the s bands, which pull its lower mark down to −9.0 eV, and can pull its centre too, which comes out at −2.83 eV, so neither is given as a value.", "The remaining notes are on the crystal's structure and ground state.", "At its size, the gap in r²SCAN is typically 20 to 40% too narrow, by our tests, and can be under half the real one.", "Its Ce comes out tetravalent, with no moment, which is doubtful in a compound without N, O, F or Cl: in our tests Ce was trivalent in all 30 such compounds that had a gap and a measured structure, though most of their formulas ask for that. So the real crystal, if it exists, may have moments on Ce, and then a narrower gap or none, whatever the method's usual error."]}, "run_times": {"this_property": ["Our DFT code, r²SCAN single point with density of states (5 atoms, 405 k-points, 2,304-point k-mesh for the density of states): 60 s on 4 vCPUs (Intel Xeon)."]}}